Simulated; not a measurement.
{"formula": "Ga2Te5", "space_group": "I4/m", "property": "point defect", "of": {"defect": "Br on Te's site", "site": ["Te", "8h", 0.1855, 0.3303, 0]}, "method": {"name": "r²SCAN+rVV10 supercell at one k-point, searched from several starting structures in PBEsol, corrected for its size, and set against HSE06's band edges", "program": "VASP 6.6.1, with our DFT code for the band edges and the permittivity, and pydefect 0.10.1 for the correction", "known_error": "Twenty donors' levels were 0.15 eV from measured ones on average, but the seven deeper than 0.1 eV were 0.4 off and the worst 1.4; formation energies were 0.5 eV off for Schottky and Frenkel pairs, nearly all in halides, and a like calculation of neutral oxygen vacancies was 0.8 eV off."}, "notes": ["Br₂ is taken as no richer than at 1000 K and 1 bar, and all else is at 0 K.", "Only the nearest neighbours are listed, so longer bonds may be left out.", "The remaining notes are on the crystal's structure and ground state.", "Without spin–orbit coupling, a narrow gap in r²SCAN+rVV10 of a compound of Sb, Te, Hg or Tl can be too wide as well as too narrow."], "caution": "Some of these results are doubtful; see the notes after them.", "structure": {"cell": {"a": 8.004, "c": 6.862}, "sites": [["Ga", "4d", 0, 0.5, 0.25], ["Te", "2a", 0, 0, 0], ["Te", "8h", 0.1855, 0.3303, 0]], "relaxed_in": "r²SCAN+rVV10", "starting_structure": "a calculated one from the Materials Project"}, "values": {"host_band_gap_eV": 1.51, "stable_charges": [1, 0], "further_charges_may_be_stable": true, "transition_levels": [{"charges": "+1/0", "above_valence_band_eV": 1.24, "below_conduction_band_eV": 0.27, "kind": "electron localised at the defect"}], "formation_energy_with_fermi_level_at_valence_band_top_eV": {"+1": 0.08, "0": 1.32}, "formation_energy_with_fermi_level_in_mid_gap_eV": 0.84, "growth_for_these_energies": {"favours_the_defect": "most", "chemical_potentials_from_elements_at_0_K_eV": {"Br": -1.08, "Te": -0.05}, "in_equilibrium_with": ["Br₂ gas at 1000 K and 1 bar", "solid Ga₂Te₃ from the Materials Project"]}, "unpaired_electrons": {"+1": 0, "0": 1}, "capture_of_a_carrier": {"charge_before": 0, "captures": "hole", "zero_phonon_line_eV": 1.24, "relaxation_energy_eV": 0.47, "mean_phonon_energy_meV": 14, "huang_rhys_factor": 33.5, "classical_barrier_to_nonradiative_capture_eV": 0.31, "emission_peak_if_radiative_eV": 0.77, "emission_width_at_300_K_eV": 0.37}}, "ground_state": {"method": "r²SCAN+rVV10", "program": "our DFT code", "energy_above_hull_meV_per_atom": 0, "magnetic_order": "none"}, "notes_on_the_results": {"notes": ["Charges from +1 to −1 were calculated, in a supercell of 56 atoms whose images lie 13.2 Å apart. There, at one mean-value k-point, away from Γ, VASP relaxed nine defect structures with PBEsol, and then, with r²SCAN+rVV10, the best at each charge that the defect held. A relaxation stops, often at its first step in the second functional, once it is predicted to gain under 4 meV more in the first or 8 meV in the second, and that gain is counted. One that runs out of steps may have up to 50 meV left. The size correction (after Kumagai and Oba) uses a static permittivity of 13 to 27 by axis. Of two sites it is on the one that is lowest at a charge of +1, by 1.31 eV in PBEsol. Its other charges were started only there, and on another site its levels may differ.", "Aligned by the mean electrostatic potential, HSE06's valence-band top lies 0.17 eV below r²SCAN+rVV10's, and its conduction-band bottom 0.18 eV above r²SCAN+rVV10's, whose gap is 1.17 eV with the supercell's settings. These values leave out spin–orbit coupling, which narrows the ground state's gap by 0.05 eV. Unless it is said below, a deep level stays put while those edges move, so its depth changes by that edge's shift.", "At the level (+1/0) the electron is localised on a bonded pair of Te that were 2.78 Å apart. Its energy is taken from the orbital that it fills, in the distorted cell with that orbital empty, since r²SCAN would spread it out, and moves with the conduction-band bottom from r²SCAN to HSE06. It isn't known whether the defect can turn negative, since no starting structure put a second electron into the first one's distortion.", "At a charge of +1, it has 2 Ga at 2.58 Å, where Te had 2 Ga at 2.64 Å and 1 Te at 3.03 Å, and lies 0.3 Å off the site. At a charge of 0 the defect has the localised electron. It is shared by two Te that were already bonded, and hold 41% and 30% of its orbital. Their bond lengthens from 2.78 to 3.16 Å.", "At a charge of 0 the defect can capture a hole from the valence-band top, which frees 1.24 eV. The atoms then move, by 4.6 amu^½ Å in mass-weighted distance, and give 0.47 eV to phonons, so the emission peaks at 0.77 eV. Of that relaxation, 0.06 eV is the correction for the cell's size, mostly for the ions' polarisation beyond it. The motion and its forces are only those within the cell. By the forces that set off that motion, the phonons' mean energy is 14 meV, and so the Huang–Rhys factor is 33. That makes the band 0.19 eV wide at half its height in the cold, and 0.37 eV at 300 K. The two states' parabolas cross 0.31 eV up, which is the classical barrier to capture without light. Any error in HSE06's gap passes into these energies. Stiff modes rule the phonons' mean energy, so the Huang–Rhys factor is a lower bound. In our tests in GaN, this method's emission peaks were 0.15 to 0.9 eV too low.", "The remaining notes are on the crystal's structure and ground state.", "Only estimates put some other structures of this formula higher, so one may still be lower. They rest on stored DFT results in our DFT code's r²SCAN, shifted by a fit to the scale of our DFT code's r²SCAN+rVV10. Only the shift depends on structures that a learned potential relaxed."]}, "run_times": {"this_property": ["Our DFT code, r²SCAN single point, 2 runs (7 atoms): 4 s (45 k-points) and 6 s (192 k-points) on 4 vCPUs (AMD EPYC).", "Our DFT code, r²SCAN single point with band energies, 3 runs (7 atoms): from 6 s (45 k-points, bands at 30 k-points) to 7 s (108 k-points, bands at 4 k-points) on 4 vCPUs (AMD EPYC), summing to 20 s.", "Our DFT code, HSE06 single point with band energies (7 atoms, 4×4×4 k-mesh, bands at 3 k-points): 37 s on 16 vCPUs (AMD EPYC).", "Our DFT code, r²SCAN DFPT Γ-point phonons, permittivity and Born charges with their ground state (7 atoms, 96 k-points, 7×7×7 k-mesh for the density and further k-points of its own for the field's response): 48 s on 16 vCPUs (AMD EPYC).", "pydefect, finite-size charge corrections, 11 runs: 2 to 3 s each on 4 vCPUs, summing to 24 s.", "Its runs, timed or not, include those on the perfect crystal, and any on an element, but not those behind its hull of competing phases."]}}